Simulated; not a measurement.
{"formula": "IrF4", "space_group": "Fdd2", "property": "refractive index and optical absorption", "method": {"name": "r²SCAN by independent particles, moved to HSE06's gap, without excitons, local fields, phonons or spin–orbit coupling", "program": "dft", "known_error": "In our test on PbTe, whose gap spin–orbit coupling nearly closes, this method falsely made it a solar cell of 28% efficiency."}, "notes": ["Spin–orbit coupling, which is left out, may change the gap and this spectrum.", "The onsets share the error of HSE06's gap. In our one test on a magnet of a 4d or 5d metal HSE06's gap was about 2 eV wider than the measured one, and in 44 magnetic insulators of 3d metals it missed by 0.7 eV on average.", "Coordinates of k are in the reciprocal axes of the conventional cell.", "The remaining notes are on the crystal's structure and ground state.", "The ground state's two gaps alone don't show whether spin–orbit coupling has inverted the bands.", "With spin–orbit coupling a gap in r²SCAN is usually too narrow, unless the bands are inverted, so it needn't be nearer the real one than the gap without.", "The magnetic orders were compared without spin–orbit coupling, which is strong on Ir, and can change which is lowest.", "r²SCAN can choose the wrong magnetic order, or give one to a crystal that really has none."], "caution": "Some of these results are doubtful; see the notes after them.", "structure": {"cell": {"a": 9.23, "b": 9.689, "c": 5.731}, "sites": [["Ir", "8a", 0, 0, 0], ["F", "16b", 0.1249, 0.1686, 0.9963], ["F", "16b", 0.1231, 0.4192, 0.7172]], "relaxed_in": "r²SCAN", "starting_structure": "a calculated one from the Materials Project"}, "values": {"refractive_index_at_long_wavelengths": 2.05, "electronic_permittivity": 4.18, "refractive_index_at_589_nm": 2.5, "refractive_index_at_589_nm_by_polarisation": {"along a": 3.08, "along b": 2.23, "along c": 2.19}, "birefringence_at_long_wavelengths": 0.252, "birefringence_at_589_nm": 0.887, "abbe_number": null, "onset_of_direct_absorption_at_1_per_μm_eV": 1.92, "onset_above_band_gap_eV": 0.11, "onset_of_direct_absorption_at_10_per_μm_eV": 1.93, "direct_absorption_at_589_nm_per_μm": 37, "efficiency_of_an_ideal_solar_cell_0.5_μm_thick_by_direct_absorption_percent": 19.9}, "ground_state": {"method": "r²SCAN", "program": "dft", "energy_above_hull_meV_per_atom": 0, "magnetic_order": "ferromagnetic"}, "notes_on_the_results": {"notes": ["Spin–orbit coupling takes much of r²SCAN's gap, so this spectrum, which lacks it, may be far from the real one.", "Every transition is moved up by 1.48 eV, which makes the least direct gap 1.92 eV, as in HSE06. The band gap in HSE06 is 1.81 eV, and without phonons nothing is absorbed between the two.", "The transition across r²SCAN's least direct gap, at a point near k = (0.39, 0.61, 0), is weak: its Kane energy 2|p|²/m is 0.03 eV, as a mean over polarisations (0.00 along a, 0.08 along b and 0.00 along c). No transition at that point up to 3.0 eV higher has a mean Kane energy of 1 eV. But absorption is strong just above that gap, so the transition across the least direct gap doesn't describe the edge.", "Up to 9 eV, the mean ε₂, smoothed, has peaks of 6.4 at 2.1 eV, 4.9 at 4.9 eV and 2.2 at 5.8 eV.", "Light of 589 nm lies above the direct gap, so the index there is the real part of a complex one, which we haven't tested and which can change fast with the wavelength. The mean index doesn't rise from 656 nm to 486, where it is 3.10 and 1.33, so it has no Abbe number.", "Sunlight (AM1.5G) offers 19.3 mA/cm² above the band gap of 1.81 eV, of which a film 500 nm thick on a mirror, with no reflection at its front, absorbs 14.3. With only the radiative loss of a perfect absorber with that gap, a film's efficiency would be 19.9%. That is as uncertain as the absorption near the edge.", "The shift exceeds the gap that it corrects, so the strength of the absorption near the edge is uncertain. Where that absorption is strong, the index is uncertain too, even at long wavelengths. In a magnet one shift for all transitions is crude, and those within an ion's own shell, which colour many such crystals, are missing. If p, d or f levels of Ir form a band edge, spin–orbit coupling mixes them, which can brighten a weak or forbidden transition, though not one that parity forbids.", "The remaining notes are on the crystal's structure and ground state.", "Without a U, the gap in r²SCAN of a compound with moments on an open d shell can be several times too narrow."]}, "run_times": {"this_property": ["HSE06 single point with band energies (10 atoms, 63 k-points, bands at 4 k-points, spin-polarised): 97 s on 16 vCPUs (AMD EPYC).", "r²SCAN single point with independent-particle optics, 2 runs (10 atoms, 384 k-points, spin-polarised): 81 s (1 k-point for the optics, 23 empty bands) and 10 min (39 empty bands) on 4 vCPUs.", "Together these used 73 vCPU-minutes."]}}